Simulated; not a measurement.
{"material": "amorphous Ta₈₆Bi₁₄ oxide", "family": "optical oxide films and glasses", "design": {"base": "Ta", "second": "Bi", "second_percent": 14, "third": null, "third_percent": 0, "fourth": null, "fourth_percent": 0}, "nominal_atomic_percent": {"Bi": 4.17, "O": 70.24, "Ta": 25.6}, "method": "One cell of this glass, which learned potentials quenched from the melt and DFT then relaxed. One cell's values scatter about the glass's. Springs kept the hot anions from pairing. So fast a quench leaves more disorder than a real glass has, and the composition may really crystallise or unmix. VASP then calculated the cells in r²SCAN+rVV10 at one k-point, without spin. A cell counts as relaxed if no force is over 0.15 eV/Å. A learned potential proposes how the ions follow a strain or a field, and directions in which it slides are pinned. That can leave one cell's modulus a fifth too high. The moduli are Voigt's averages, an upper bound. Neighbours are counted within 1.32 times the cation's usual distance to its three nearest anions, and their means are over the cations. The mean bond length averages each kind of bond's median. The formation energy is from the elements' crystals and molecules, whose runs had their own cutoff and k-meshes, with no correction. The electrons' responses are plain r²SCAN's. The spectrum is of independent electrons on a finer mesh, with the empty bands raised by HSE06's shift. Tauc's line is fitted where α is 30,000 to 200,000 per cm, and no gap is given where it ends well below the cells' lowest transitions. The index is at 633 nm, from ε∞ in a finite field, with that spectrum's dispersion.", "check_against_measurements": {"summary": "Against measurements on dense films and bulk glasses of oxides and oxynitrides, this method's mean error, and its root-mean-square error in a change, were: density 1% low and 5% (45 cases); Young's modulus 18% low and 21% (29 cases); index 1% high and 3% (34 cases); dielectric constant κ 3% low and 37% (76 cases); Tauc gap 13% low and 23% (31 cases, and 1 with no value). Over amorphous materials of all sorts, they were 1% high and 2% for 50 bond lengths, and 1% high and 13% for 53 coordination numbers. No formation energy or thermal conductivity was compared.", "properties": {"density": {"bar": "met", "least_change_taken_as_resolved": "12%"}, "Young's modulus": {"bar": "missed, with an error in a change of 21% (23% among films), against a bar of 11% and 64% for predicting no change", "least_change_taken_as_resolved": "26%"}, "refractive index": {"bar": "missed, with an error in a change of 4.1% among films, against a bar of 3.5% and 19% for predicting no change", "least_change_taken_as_resolved": "7%"}, "dielectric constant κ": {"bar": "missed, with an error in a change of 37% (45% among films), against a bar of 15% and 90% for predicting no change", "least_change_taken_as_resolved": "57%"}, "Tauc gap": {"bar": "missed, with an error in a change of 23%, against a bar of 9% and 39% for predicting no change", "least_change_taken_as_resolved": "26%"}, "mean bond length": {"bar": "missed, with an error in a change of 2.7% among films, against a bar of 2% and 22% for predicting no change", "least_change_taken_as_resolved": "4%"}, "mean coordination number": {"bar": "missed, with an error in a change of 13% (15% among films), against a bar of 10% and 69% for predicting no change", "least_change_taken_as_resolved": "17%"}}}, "atoms_in_the_cell": {"Bi": 4, "O": 71, "Ta": 26}, "density_g_per_cm3": 7.751, "youngs_modulus_gpa": 90.867, "mean_coordination": 5.5, "mean_bond_length_angstrom": 2.002, "formation_energy_ev_per_atom": -2.883, "bulk_modulus_gpa": 59.027, "shear_modulus_gpa": 36.539, "failures": [], "structure_from_the_learned_potential": {"cubic_cell_side_angstrom": 11.33, "positions_angstrom": {"Bi": [[0.413, 9.522, 4.229], [3.114, 7.035, 3.922], [11.15, 2.936, 7.996], [7.379, 8.878, 10.328]], "O": [[6.994, 6.03, 6.032], [11.006, 1.026, 6.586], [0.773, 9.449, 9.173], [5.816, 5.617, 0.521], [2.932, 5.289, 8.103], [0.952, 7.161, 7.671], [2.564, 9.613, 4.139], [7.182, 4.6, 8.345], [2.634, 8.355, 1.025], [5.208, 8.379, 2.326], [3.354, 4.063, 0.767], [9.924, 8.048, 6.321], [7.817, 1.456, 9.653], [1.886, 3.462, 9.973], [5.916, 2.149, 7.084], [10.947, 0.607, 9.496], [9.502, 0.658, 0.499], [5.1, 3.922, 5.224], [7.694, 11.214, 6.87], [5.026, 6.751, 4.892], [6.599, 3.296, 0.063], [9.652, 5.467, 6.622], [8.617, 4.835, 10.572], [8.961, 2.972, 1.471], [2.719, 2.556, 4.625], [5.019, 9.28, 5.729], [9.542, 10.571, 5.045], [2.809, 7.775, 6.009], [2.84, 7.699, 9.673], [9.681, 7.292, 9.31], [0.007, 4.477, 0.19], [1.088, 1.629, 0.597], [0.361, 9.93, 0.429], [6.894, 6.937, 9.877], [6.882, 0.77, 1.123], [8.588, 1.599, 3.924], [1.894, 0.513, 8.393], [10.861, 5.11, 8.835], [5.376, 9.209, 10.922], [0.486, 7.072, 10.86], [0.67, 3.729, 6.298], [4.882, 7.257, 7.719], [9.663, 5.134, 3.382], [9.077, 2.842, 7.235], [3.001, 10.382, 10.684], [0.212, 0.334, 3.728], [7.64, 8.618, 1.088], [7.414, 8.691, 5.036], [7.727, 3.943, 4.969], [9.208, 8.416, 3.197], [5.518, 11.08, 8.707], [1.102, 10.032, 6.304], [1.212, 3.702, 2.495], [4.642, 5.163, 2.986], [7.146, 6.651, 3.272], [6.753, 10.424, 3.113], [3.657, 0.383, 6.153], [7.346, 8.566, 7.558], [9.851, 10.119, 7.809], [1.981, 5.373, 4.619], [6.91, 4.041, 2.742], [5.001, 2.29, 2.017], [3.338, 2.864, 7.239], [3.311, 9.626, 7.89], [3.997, 1.703, 9.562], [0.44, 7.292, 3.022], [10.646, 2.922, 4.216], [4.209, 10.963, 1.98], [4.976, 4.418, 9.609], [5.406, 1.21, 4.433], [9.671, 6.704, 0.886]], "Ta": [[6.806, 0.91, 8.086], [10.267, 5.77, 10.585], [10.043, 6.845, 2.678], [6.212, 5.253, 4.27], [1.511, 8.556, 10.736], [3.486, 3.502, 8.991], [1.26, 3.707, 4.502], [10.504, 6.825, 7.696], [10.242, 1.041, 4.815], [2.949, 7.094, 7.878], [4.331, 2.277, 5.702], [8.767, 3.411, 3.288], [7.205, 8.564, 2.879], [5.141, 4.129, 1.494], [6.706, 5.137, 10.205], [3.51, 11.195, 9.094], [8.152, 4.411, 6.792], [8.62, 9.487, 6.368], [5.639, 0.609, 2.697], [6.054, 7.758, 6.356], [11.203, 0.322, 11.285], [1.53, 3.482, 0.665], [0.276, 10.753, 7.894], [4.248, 9.303, 1.041], [7.909, 1.924, 0.198], [3.266, 9.909, 5.944]]}}, "structure_relaxed_by_dft": {"cubic_cell_side_angstrom": 11.267, "positions_angstrom": {"Bi": [[0.396, 9.412, 4.15], [3.063, 7.055, 3.815], [10.998, 2.877, 8.067], [7.514, 8.938, 10.24]], "O": [[6.912, 5.938, 5.988], [10.89, 0.993, 6.561], [0.856, 9.388, 9.088], [5.75, 5.641, 0.614], [2.852, 5.05, 7.95], [0.859, 6.914, 7.502], [2.579, 9.421, 4.053], [6.97, 4.733, 8.358], [2.771, 8.224, 0.924], [5.286, 8.34, 2.163], [3.249, 4.078, 0.7], [9.763, 7.794, 6.223], [7.842, 1.36, 9.688], [1.69, 3.422, 9.908], [6.275, 2.492, 6.857], [10.865, 0.538, 9.446], [9.422, 0.586, 0.547], [5.042, 4.07, 5.252], [7.713, 11.111, 6.822], [5.079, 6.847, 4.695], [6.518, 3.272, 0.067], [9.413, 5.057, 6.749], [8.52, 4.823, 10.551], [8.968, 2.977, 1.432], [2.763, 2.711, 4.698], [5.017, 9.235, 5.714], [9.525, 10.446, 5.008], [2.793, 7.707, 5.95], [2.798, 7.583, 9.469], [9.587, 7.176, 9.171], [11.204, 4.501, 0.336], [1.012, 1.584, 0.612], [0.388, 9.786, 0.436], [6.833, 7.013, 9.934], [6.854, 0.799, 1.245], [8.561, 1.558, 3.852], [1.921, 0.583, 8.362], [10.821, 4.984, 8.883], [5.516, 9.482, 10.772], [0.477, 7.024, 10.782], [0.69, 3.654, 6.386], [4.791, 7.058, 7.614], [9.7, 5.081, 3.33], [8.716, 2.584, 7.454], [3.028, 10.271, 10.622], [0.234, 0.3, 3.646], [7.711, 8.8, 1.088], [7.389, 8.583, 4.994], [7.692, 3.953, 4.859], [9.212, 8.429, 3.189], [5.475, 0.3, 8.461], [1.16, 9.992, 6.238], [1.23, 3.594, 2.556], [4.574, 5.095, 2.96], [7.251, 6.607, 3.173], [6.659, 10.367, 3.227], [3.63, 0.431, 5.785], [7.266, 8.519, 7.539], [9.878, 9.919, 7.718], [1.774, 5.46, 4.622], [6.852, 3.992, 2.671], [4.841, 2.244, 1.989], [3.669, 2.615, 7.415], [3.429, 9.773, 7.823], [3.843, 1.744, 9.906], [0.443, 7.292, 2.891], [10.568, 2.899, 4.276], [4.19, 10.866, 2.035], [4.844, 4.462, 9.704], [5.573, 1.417, 4.438], [9.532, 6.778, 0.837]], "Ta": [[7.059, 1.143, 7.924], [10.193, 5.763, 10.551], [9.962, 6.825, 2.626], [6.196, 5.264, 4.155], [1.57, 8.478, 10.651], [3.419, 3.454, 9.097], [1.204, 3.74, 4.559], [10.33, 6.549, 7.565], [10.192, 0.979, 4.754], [2.841, 6.862, 7.727], [4.385, 2.361, 5.668], [8.738, 3.4, 3.268], [7.19, 8.556, 2.852], [5.042, 4.066, 1.451], [6.631, 5.206, 10.239], [3.56, 11.258, 9.09], [7.748, 4.133, 6.811], [8.578, 9.357, 6.329], [5.611, 0.635, 2.745], [5.988, 7.67, 6.324], [11.115, 0.242, 11.25], [1.444, 3.443, 0.704], [0.32, 10.689, 7.835], [4.306, 9.334, 0.916], [7.866, 1.928, 0.246], [3.272, 9.893, 5.883]]}}, "run_times": ["melt and quench on the learned potential PET-MAD-S 1.6 (with VASP's single points, to correct its pressure), 6 runs (100 to 101 atoms): 5,908 to 10,156 s each on 4 vCPUs (AMD EPYC).", "r²SCAN+rVV10 relaxation in VASP, 6 runs (100 to 101 atoms): 653 to 2,848 s each on 16 vCPUs (AMD EPYC, Intel Xeon).", "r²SCAN response to a field in VASP, 4 runs (100 to 101 atoms): 1,616 to 7,521 s each on 16 vCPUs (AMD EPYC, Intel Xeon).", "r²SCAN response to a field in VASP (again, by damped steps, as the Born charges had missed their sum rule), 4 runs (100 to 101 atoms): 2,010 to 4,722 s each on 16 vCPUs (AMD EPYC, Intel Xeon).", "r²SCAN+rVV10 force constants in VASP, 4 runs (100 to 101 atoms): 665 to 822 s each on 16 vCPUs (AMD EPYC).", "r²SCAN+rVV10 elastic constants in VASP, 6 runs (100 to 101 atoms): 840 to 1,955 s each on 16 vCPUs (AMD EPYC, Intel Xeon).", "HSE06 levels in VASP, 4 runs (100 to 101 atoms): 329 to 387 s each on 16 vCPUs (AMD EPYC).", "r²SCAN optical spectrum in VASP, 4 runs (100 to 101 atoms): 619 to 2,198 s each on 16 vCPUs (AMD EPYC, Intel Xeon)."]}